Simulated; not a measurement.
{"formula": "EuO", "space_group": "Fm-3m", "property": "relaxed structure and ground state", "method": {"name": "vdW-DF3-opt2", "program": "VASP 6.6.1", "in_general": "The crystal is relaxed with density functional theory in VASP, a plane-wave PAW code, using vdW-DF3-opt2, a nonlocal van der Waals functional, with spin. DFT starts from a learned potential's guess (PET-MAD or PET-OMat) where that lies near the starting structure, and from the starting structure too where the guess goes far. A few collinear magnetic orders are tried wherever a moment survives, and the relaxation keeps the starting symmetry unless such an order lowers it. All this is at 0 K, for perfectly ordered crystals, without zero-point energy, spin–orbit coupling or a Hubbard U. VASP gives the energies, forces and stresses, and our own optimiser moves the atoms and the cell, with the stress corrected for the finite cutoff.", "caveats": ["The ground state's runs didn't search the filling of the open d or f shell, so a state of lower energy, perhaps with a gap, may have been missed."]}, "caution": "Some of these results are doubtful; see the notes after them.", "structure": {"cell": {"a": 5.006}, "sites": [["Eu", "4a", 0, 0, 0], ["O", "4b", 0.5, 0.5, 0.5]], "relaxed_in": "vdW-DF3-opt2", "starting_structure": "a measured one from the Crystallography Open Database", "before_relaxation": {"space_group": "Fm-3m", "cell": {"a": 5.144}, "sites": [["Eu", "4a", 0, 0, 0], ["O", "4b", 0.5, 0.5, 0.5]]}}, "values": {"volume_Å3_per_atom": 15.68, "density_g_per_cm3": 8.89, "formation_energy_eV_per_atom": -3.049, "band_gap_eV": 0.0, "magnetic_order": "ferromagnetic", "net_spin_moment_μB_per_formula_unit": 6.9, "largest_atomic_spin_moment_μB": 6.54}, "measured": ["Measured at an unlisted temperature: a = 5.144 Å (Wyckoff, Crystal Structures, volume 1, 1963; COD 9008633). The relaxed volume is 7.8% smaller."], "notes_on_the_results": {"notes": ["Relaxed EuO: space group Fm-3m, 2 atoms in the primitive cell, 15.68 Å³ per atom, 8.89 g/cm³", "Neighbours: Eu has 6 O at 2.50 Å [EuO₆ octahedron]. O has 6 Eu at 2.50 Å. The shortest Eu–Eu distance is 3.54 Å.", "Formation energy: −3.049 eV per atom, from bcc Eu (space group Im-3m, antiferromagnetic in vdW-DF3-opt2) and O₂ molecules.", "Magnetism: ferromagnetic, with a net moment of 6.90 μB per formula unit (μ₀M = 2.564 T). The pairs that O bridges at over 140° are Eu–O–Eu at 5.01 Å (180°). The moments within atomic spheres, whose radii are about 0.4 of each atom's shortest bond and so grow with it, are Eu 6.54, O −0.07 μB.", "This is the lowest state found from five collinear starts. On the structure relaxed from parallel spins, rougher runs with fewer k-points give the states these energies in meV per Eu, by the share of Eu–Eu pairs that are opposed: parallel, 0; 1/3 at 3.54 Å and 1/3 at 5.00 Å, +9.7; 2/3 at 3.54 Å and none at 5.00 Å, +24; half at 3.54 Å and all at 5.00 Å, +37. With each relaxed and with the full k-points, the best other state of short period lies 26 meV per Eu higher. An order that turns over less often, as with two layers up and two down, or unevenly, as with one spin in four, lies closer to parallel spins, at +10.5 meV per Eu with the full k-points, but isn't counted as the best other state. The list leaves out further states, from +38 up.", "Band gap (vdW-DF3-opt2): none, as the valence and conduction bands overlap, by at least 0.66 eV. The density of states at the Fermi level, averaged over about 0.1 eV, is 0.73 per eV per atom. Its spin polarisation is 82%, in favour of the majority spin. But vdW-DF3-opt2 puts europium's filled 4f states too high, which often closes a gap, and makes what is said of the two spins unreliable. The electrons here nearly fill whole bands, so the real crystal may well be a semiconductor."], "on_the_method": {"caveats": ["The density of states at the Fermi level, averaged over about 0.1 eV, is 0.73 per eV per atom. Its spin polarisation is 82%, in favour of the majority spin. But vdW-DF3-opt2 puts europium's filled 4f states too high, which often closes a gap, and makes what is said of the two spins unreliable."]}}, "run_times": {"this_calculation": ["VASP, vdW-DF3-opt2 single point, 8 runs (spin-polarised): from 19 s (2 atoms, 5×5×5 k-mesh, light settings) to 4.3 min (8 atoms, 864 k-points) on 16 vCPUs, summing to 9.3 min.", "The learned potential PET-OMat, finite-difference Hessian to precondition DFT's relaxation, 6 runs: from 8 s (2 atoms) to 10 s (4 atoms) on 4 vCPUs (AMD EPYC), summing to 58 s.", "VASP, vdW-DF3-opt2 relaxation, 6 runs (spin-polarised, 3 steps): from 74 s (2 atoms, 11×11×11 k-mesh) to 5.2 min (4 atoms, 1,728 k-points) on 16 vCPUs, summing to 16 min.", "VASP, vdW-DF3-opt2 single point with band energies (2 atoms, 3,456 k-points, bands at 132 k-points, spin-polarised): 55 s on 16 vCPUs (AMD EPYC).", "Together these used 7.2 vCPU-hours."]}}